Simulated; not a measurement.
{"material": "amorphous Si₇₆Al₂₄ oxynitride with 13% N", "family": "silicate glasses and oxynitrides", "design": {"base": "Si", "second": "Al", "second_percent": 24, "third": null, "third_percent": 0, "fourth": null, "fourth_percent": 0, "nitrogen": 13}, "nominal_atomic_percent": {"Al": 8.68, "N": 8.3, "O": 55.54, "Si": 27.48}, "method": "The learned potential PET-MAD-S 1.6 cooled 6 melts of about 99 atoms (starting temperature 4300 to 4400 K) at 94 to 97 K/ps, with its pressure corrected to DFT's, to 45% of their starting temperature, and then to 300 K in a few ps. r²SCAN+rVV10 then relaxed each glass's atoms and volume at 0 K. Springs kept the hot anions from pairing. So fast a quench leaves more disorder than a real glass has, and the composition may really crystallise or unmix. VASP then calculated the cells in r²SCAN+rVV10 at one k-point, without spin. A cell counts as relaxed if no force is over 0.15 eV/Å. A learned potential proposes how the ions follow a strain or a field, and directions in which it slides are pinned. That can leave one cell's modulus a fifth too high. The moduli are Voigt's averages, an upper bound. Neighbours are counted within 1.32 times the cation's usual distance to its three nearest anions, and their means are over the cations. The mean bond length averages each kind of bond's median. The formation energy is from the elements' crystals and molecules, whose runs had their own cutoff and k-meshes, with no correction. The electrons' responses are plain r²SCAN's. The spectrum is of independent electrons on a finer mesh, with the empty bands raised by HSE06's shift. Tauc's line is fitted where α is 30,000 to 200,000 per cm, and no gap is given where it ends well below the cells' lowest transitions. The index is at 633 nm, from ε∞ in a finite field, with that spectrum's dispersion.", "check_against_measurements": {"summary": "Against measurements on dense films and bulk glasses of oxides and oxynitrides, this method's mean error, and its root-mean-square error in a change, were: density 1% low and 5% (45 cases); Young's modulus 18% low and 21% (29 cases); index 1% high and 3% (34 cases); dielectric constant κ 3% low and 37% (76 cases); Tauc gap 13% low and 23% (31 cases, and 1 with no value). Over amorphous materials of all sorts, they were 1% high and 2% for 50 bond lengths, and 1% high and 13% for 53 coordination numbers. No formation energy or thermal conductivity was compared.", "properties": {"density": {"bar": "met", "least_change_taken_as_resolved": "12%"}, "Young's modulus": {"bar": "missed, with an error in a change of 21% (23% among films), against a bar of 11% and 64% for predicting no change", "least_change_taken_as_resolved": "26%"}, "refractive index": {"bar": "missed, with an error in a change of 4.1% among films, against a bar of 3.5% and 19% for predicting no change", "least_change_taken_as_resolved": "7%"}, "dielectric constant κ": {"bar": "missed, with an error in a change of 37% (45% among films), against a bar of 15% and 90% for predicting no change", "least_change_taken_as_resolved": "57%"}, "Tauc gap": {"bar": "missed, with an error in a change of 23%, against a bar of 9% and 39% for predicting no change", "least_change_taken_as_resolved": "26%"}, "mean bond length": {"bar": "missed, with an error in a change of 2.7% among films, against a bar of 2% and 22% for predicting no change", "least_change_taken_as_resolved": "4%"}, "mean coordination number": {"bar": "missed, with an error in a change of 13% (15% among films), against a bar of 10% and 69% for predicting no change", "least_change_taken_as_resolved": "17%"}}}, "density_g_per_cm3": {"mean": 2.474, "standard_error": 0.037, "cells": 6}, "youngs_modulus_gpa": {"mean": 95.22, "standard_error": 4.089, "cells": 6}, "refractive_index": {"mean": 1.569, "standard_error": 0.012, "cells": 4}, "static_dielectric_constant": {"mean": 4.979, "standard_error": 0.095, "cells": 4}, "tauc_gap_ev": {"mean": 5.917, "standard_error": 0.075, "cells": 4}, "mean_coordination": {"mean": 4.009, "standard_error": 0.017, "cells": 6}, "mean_bond_length_angstrom": {"mean": 1.671, "standard_error": 0.003, "cells": 6}, "formation_energy_ev_per_atom": {"mean": -2.699, "standard_error": 0.004, "cells": 6}, "reuss_lower_bound_on_youngs_modulus_gpa": 89.209, "neighbours": {"Al": {"N": {"number": 0.784, "median_distance_angstrom": 1.862}, "O": {"number": 3.294, "median_distance_angstrom": 1.764}}, "N": {"Al": {"number": 0.816, "median_distance_angstrom": 1.862}, "Si": {"number": 2.245, "median_distance_angstrom": 1.717}}, "O": {"Al": {"number": 0.511, "median_distance_angstrom": 1.764}, "Si": {"number": 1.641, "median_distance_angstrom": 1.619}}, "Si": {"N": {"number": 0.675, "median_distance_angstrom": 1.717}, "O": {"number": 3.313, "median_distance_angstrom": 1.619}}}, "spectrum": {"note": "Near and below the gap it includes the defect states that so fast a quench leaves.", "photon_energy_ev": [4.9, 5.4, 5.9, 6.4, 6.9, 7.4, 7.9, 8.4, 8.9], "epsilon_2": [0.001, 0.003, 0.027, 0.074, 0.152, 0.271, 0.47, 0.663, 0.953]}, "notes_on_the_results": {"remarks": ["HSE06's highest filled and lowest empty levels at Γ, which may be a defect's, lie 4.95, 5.35, 5.20, 4.47 eV apart in the cells. It puts the six levels on each side of the gap 1.03 eV further apart, on average, than r²SCAN does.", "Tauc's line is fitted to the cells' mean r²SCAN spectrum of independent electrons, raised by that much, where α is 30,000 to 200,000 cm⁻¹. α first reaches 10,000 cm⁻¹ at 6.20 eV and 100,000 cm⁻¹ at 7.90 eV.", "The cells' own indices are 1.592, 1.588, 1.554, 1.541, and those cells' mean density is 2.465 g/cm³."]}, "run_times": ["melt and quench on the learned potential PET-MAD-S 1.6 (with VASP's single points, to correct its pressure), 6 runs (97 to 102 atoms): 6,839 to 7,556 s each on 4 vCPUs (AMD EPYC).", "r²SCAN+rVV10 relaxation in VASP, 6 runs (97 to 102 atoms): 289 to 490 s each on 16 vCPUs (AMD EPYC).", "r²SCAN response to a field in VASP, 4 runs (97 to 102 atoms): 682 to 2,407 s each on 16 vCPUs (AMD EPYC, Intel Xeon).", "r²SCAN response to a field in VASP (again, by damped steps, as the Born charges had missed their sum rule), 2 runs (97 to 102 atoms): 2,057 to 2,524 s each on 16 vCPUs (AMD EPYC).", "r²SCAN+rVV10 force constants in VASP, 4 runs (97 to 102 atoms): 341 to 771 s each on 16 vCPUs (AMD EPYC, Intel Xeon).", "r²SCAN+rVV10 elastic constants in VASP, 6 runs (97 to 102 atoms): 564 to 1,112 s each on 16 vCPUs (AMD EPYC, Intel Xeon).", "HSE06 levels in VASP, 4 runs (97 to 102 atoms): 85 to 241 s each on 16 vCPUs (AMD EPYC, Intel Xeon).", "r²SCAN optical spectrum in VASP, 4 runs (97 to 102 atoms): 500 to 699 s each on 16 vCPUs (AMD EPYC)."]}